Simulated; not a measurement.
{"formula": "Ga4GeSb2Se", "space_group": "I-42m", "property": "lattice thermal conductivity", "of": {"temperature_K": 600}, "method": {"name": "the phonons' Boltzmann equation with three-phonon, four-phonon and isotope scattering, and wave-like tunnelling between branches, on forces from r²SCAN+rVV10", "program": "The DFT code, phono3py 4.13 and FourPhonon 1.3, with our own scripts for the force constants", "known_error": "In our test of r²SCAN near 300 K on 44 crystals that are bonded in three dimensions, it lay typically 13% above single crystals' measured values and 50% above polycrystals', and one in ten was off by a factor of 2."}, "notes": ["The crystal is taken as perfectly ordered, and any mixing of its elements on one kind of site, as in a solid solution, would usually lower the conductivity, and greatly if their masses differ widely.", "The conductivity is a mean over directions, for the perfect lattice as it is at 0 K, whether or not that survives to this temperature.", "The force constants were fitted to the forces in 140 randomly displaced supercells, with Born charges found by perturbation theory with r²SCAN.", "The strongest bonds set the cubic forces' share, which says little of a loosely held atom.", "The carriers' medians are weighted by the heat that each mode carries, and that of the free path needn't be the product of the other two. These medians follow whichever modes still carry the heat, so more scattering can raise them.", "Branches are counted from the lowest at each wavevector.", "The phonons' mesh has 1,210 wavevectors, and a listed mode's share of the heat is that of all its equivalent wavevectors together. The modes nearest Γ also stand for the longer waves that the mesh misses, so their shares, and those of the lowest frequencies, depend on the mesh. The four-phonon rates are sampled at random, so the lifetime and share of a mode that is scattered mostly that way can be far off.", "Tunnelling between branches is in the conductivity, and is left out of the shares of the heat and of the medians.", "The grains' walls are taken to scatter every phonon. The values by axis within one grain have the bulk crystal's tunnelling.", "Wavevectors q are in the reciprocal axes of the conventional cell.", "The values leave out spin–orbit coupling.", "The remaining notes are on the crystal's structure and ground state.", "The ground state's two gaps alone don't show whether spin–orbit coupling has inverted the bands.", "With spin–orbit coupling a gap in r²SCAN+rVV10 is usually too narrow, unless the bands are inverted, so it needn't be nearer the real one than the gap without."], "caution": "The crystal's structure or ground state is in some doubt; see the notes after the results.", "values": {"conductivity_W_per_m_K": 4.5, "conductivity_by_axis_W_per_m_K": {"a": 4.6, "b": 4.6, "c": 4.3}, "isotopically_pure_conductivity_W_per_m_K": 4.5, "conductivity_in_100_nm_grains_W_per_m_K": 2.8, "conductivity_by_axis_within_one_100_nm_grain_W_per_m_K": {"a": 2.9, "b": 2.9, "c": 2.5}, "frequency_below_which_heat_is_carried_in_100_nm_grains_cm-1": {"50%": 52, "90%": 109}, "percent_of_heat_by_the_lowest_three_branches_in_100_nm_grains": 61, "lattice_thermal_diffusivity_mm2_per_s": 2.9, "isochoric_heat_capacity_MJ_per_m3_K": 1.57, "heat_carriers": {"median_free_path_nm": 42, "median_speed_km_per_s": 2.1, "median_lifetime_ps": 19, "percent_of_heat_capacity_that_carries_half_the_heat": 1.2}, "frequency_below_which_heat_is_carried_cm-1": {"50%": 42, "90%": 87}, "percent_of_heat_by_frequency_cm-1": {"0 to 20": 15, "20 to 40": 32, "40 to 60": 27, "60 to 80": 13, "80 to 100": 5, "100 to 120": 3, "120 to 140": 3, "over 140": 3}, "percent_of_heat_by_branch": {"1": 32, "2": 22, "3": 20, "4": 3, "5": 3, "6": 4, "7 to 24": 16}, "modes_that_carry_the_most_heat": [{"branch": 1, "at": "q = (1/11, 0, 1/5)", "equivalent_wavevectors": 8, "frequency_cm-1": 16, "speed_km_per_s": 2.0, "lifetime_ps": 220, "percent_of_heat": 4.5}, {"branch": 3, "at": "q = (1/11, 0, 0)", "equivalent_wavevectors": 4, "frequency_cm-1": 21, "speed_km_per_s": 4.0, "lifetime_ps": 100, "percent_of_heat": 4.5}, {"branch": 1, "at": "q = (1/11, 0, 0)", "equivalent_wavevectors": 4, "frequency_cm-1": 14, "speed_km_per_s": 2.8, "lifetime_ps": 150, "percent_of_heat": 3.0}, {"branch": 2, "at": "q = (1/11, 0, 0)", "equivalent_wavevectors": 4, "frequency_cm-1": 14, "speed_km_per_s": 2.7, "lifetime_ps": 140, "percent_of_heat": 2.6}, {"branch": 3, "at": "q = (1/11, 0, 1/5)", "equivalent_wavevectors": 8, "frequency_cm-1": 34, "speed_km_per_s": 4.2, "lifetime_ps": 26, "percent_of_heat": 2.3}, {"branch": 1, "at": "q = (1/11, 1/11, 0)", "equivalent_wavevectors": 4, "frequency_cm-1": 14, "speed_km_per_s": 1.9, "lifetime_ps": 250, "percent_of_heat": 2.2}, {"branch": 3, "at": "q = (0, 0, 1/5)", "equivalent_wavevectors": 2, "frequency_cm-1": 23, "speed_km_per_s": 4.1, "lifetime_ps": 78, "percent_of_heat": 2.0}, {"branch": 1, "at": "q = (1/11, 1/11, 1/5)", "equivalent_wavevectors": 8, "frequency_cm-1": 20, "speed_km_per_s": 2.1, "lifetime_ps": 94, "percent_of_heat": 1.8}], "heat_capacity_weighted_anharmonic_linewidth_percent_of_frequency": 2.1, "cubic_forces_at_classical_thermal_displacements_percent_of_harmonic": 25, "four_phonon_percent_of_heat_carrying_phonons_scattering": 19, "tunnelling_percent_of_conductivity": 3}, "structure": {"cell": {"a": 5.921, "c": 11.854}, "sites": [["Ga", "8i", 0.2395, 0.2395, 0.1182], ["Ge", "2a", 0, 0, 0], ["Sb", "4d", 0, 0.5, 0.25], ["Se", "2b", 0, 0, 0.5]], "relaxed_in": "r²SCAN+rVV10", "starting_structure": "a calculated one from the Alexandria database"}, "ground_state": {"method": "r²SCAN+rVV10", "program": "dft", "energy_above_hull_meV_per_atom": 27, "magnetic_order": "none"}, "notes_on_the_results": {"notes": ["The conductivity would be 26% higher without four-phonon scattering, and 1% lower in the relaxation-time approximation.", "Our own correction for the longest sound waves, which phono3py's mesh samples poorly, gives 12% of the conductivity.", "Tunnelling isn't calculated again for the mean values without four-phonon scattering, with one isotope of each element and in grains, but is held at 0.16 W/(m K).", "By the fitted force constants, the lowest optical mode at Γ is 59 cm⁻¹, moving the atoms mostly perpendicular to c, with 54% of its kinetic energy on Ga, 25% on Sb, 10% on Ge and 10% on Se; and the lowest mode of the waves that double the cell, at q = (1/2, 1/2, 0), is 42 cm⁻¹, moving the atoms mostly perpendicular to c, with 63% of its kinetic energy on Sb and 37% on Ga.", "A separate calculation of its harmonic spectrum, by frozen waves, found no imaginary mode at its own wavevectors.", "The remaining notes are on the crystal's structure and ground state.", "In r²SCAN+rVV10, a gap as narrow as this crystal's is often half the real one, or less."]}, "run_times": {"this_property": ["Drawing of randomly displaced supercells: 1 s on 4 vCPUs (AMD EPYC).", "r²SCAN+rVV10 single point, 142 runs: from 26 s (24 atoms, 32 k-points) to 9.6 min (40 atoms, 30 k-points) on 4 vCPUs, summing to 3.3 h.", "r²SCAN+rVV10 single point, 2 runs (40 atoms, 60 k-points): 45 s to 1.8 min each on 16 vCPUs.", "r²SCAN DFPT permittivity and Born charges with their ground state (8 atoms, 200 k-points, further k-points of its own for the field's response): 3.4 min on 4 vCPUs (Intel Xeon 6975P-C).", "phono3py and FourPhonon, phonon Boltzmann transport with three-phonon scattering and randomly sampled four-phonon processes, after a fit of force constants to given forces (8 atoms, 1,210 three-phonon q-points): 2.8 min on 16 vCPUs (AMD EPYC).", "Together these used 15 vCPU-hours."]}}